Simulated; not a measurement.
{"series": "Core levels of the products of the adsorption of ClF3 on α-cristobalite SiO₂(101)", "what_changes": "how the surface is ended", "about": "These values are gathered from the members' own records, and the series may have further members that aren't given here. A pair of members is compared in the methods that have both. The methods disagree on it if two put it in opposite orders, each by more than any stated margin, and it's otherwise too close to tell if one is within that margin. Signs are counted likewise. A percentage is null where the mean size is within the margin. Agreement between methods doesn't show that they're right.", "quantities": [{"quantity": "F 1s binding energy from the clean face's vacuum level, in eV", "methods_and_checks": ["Plane-wave PAW DFT in VASP 6.6.1, as the difference of total energies with and without a core hole, corrected on a surface for the hole's periodic images. Each functional takes the same structure, which r²SCAN+rVV10 in our DFT code relaxed, mostly from a learned potential's proposal. Each element's binding energies are tied to one measured line, so the functionals' agreement on their size shows little, and it's their changes between members that test them. The runs have a frozen core, and on our test molecules r²SCAN's 2p shifts of Al, Si, P and S were on average 6 to 7% larger than all-electron PySCF's, by up to 0.6 eV, and some metals' were off by as large a share or more. A small shift whose initial- and final-state parts nearly cancel can be off by a larger one. A member with unlike atoms of an element gives the sort that its note names. Unless the quantity names an element, that atom can be of another element from one member to the next, as the one that binds comes first. Outside metals each face has its own zero, its vacuum level, so a change of binding energy between faces includes that of their potentials, and spectra wouldn't show it as it stands. Members can differ in their site and coverage, and their own records have the known errors."], "members": [{"member": "α-cristobalite SiO₂(101) with 4.9 Si–CH₃ per nm²", "note": "1s of F, bonded to Si of the surface; its sort is unchecked against measurements", "r²SCAN": 691.83, "HSE06": 691.75, "PBEsol": 691.74}, {"member": "α-cristobalite SiO₂(101) with 4.9 single silanols per nm²", "note": "1s of F, bonded to Si of the surface; its sort is unchecked against measurements", "r²SCAN": 692.53, "HSE06": 692.5, "PBEsol": 692.43}, {"member": "α-cristobalite SiO₂(101) with 2.4 OSiMe₃ and 2.4 OH per nm²", "note": "1s of F, bonded to Si of the surface; its sort is unchecked against measurements", "r²SCAN": 690.99, "HSE06": 690.89, "PBEsol": 690.9}], "agreement": {"margin": 0.1, "all methods": {"on_each_member's_sign": {"agree": 3, "disagree": 0}, "on_each_pair's_order": {"agree": 3, "disagree": 0}}, "HSE06 against r²SCAN": {"on_each_member's_sign": {"agree": 3, "disagree": 0}, "on_each_pair's_order": {"agree": 3, "disagree": 0}, "mean_difference": -0.07, "mean_absolute_difference_as_percent_of_the_mean_size": 0.0, "mean_absolute_difference_in_changes_between_members_as_percent_of_their_mean_size": 4.5}, "PBEsol against r²SCAN": {"on_each_member's_sign": {"agree": 3, "disagree": 0}, "on_each_pair's_order": {"agree": 3, "disagree": 0}, "mean_difference": -0.0933, "mean_absolute_difference_as_percent_of_the_mean_size": 0.0, "mean_absolute_difference_in_changes_between_members_as_percent_of_their_mean_size": 0.6}}}, {"quantity": "shift from free ClF3's F bonded to Cl, in eV", "methods_and_checks": ["Plane-wave PAW DFT in VASP 6.6.1, as the difference of total energies with and without a core hole, corrected on a surface for the hole's periodic images. Each functional takes the same structure, which r²SCAN+rVV10 in our DFT code relaxed, mostly from a learned potential's proposal. Each element's binding energies are tied to one measured line, so the functionals' agreement on their size shows little, and it's their changes between members that test them. The runs have a frozen core, and on our test molecules r²SCAN's 2p shifts of Al, Si, P and S were on average 6 to 7% larger than all-electron PySCF's, by up to 0.6 eV, and some metals' were off by as large a share or more. A small shift whose initial- and final-state parts nearly cancel can be off by a larger one. A member with unlike atoms of an element gives the sort that its note names. Unless the quantity names an element, that atom can be of another element from one member to the next, as the one that binds comes first. Outside metals each face has its own zero, its vacuum level, so a change of binding energy between faces includes that of their potentials, and spectra wouldn't show it as it stands. Members can differ in their site and coverage, and their own records have the known errors."], "members": [{"member": "α-cristobalite SiO₂(101) with 4.9 Si–CH₃ per nm²", "note": "1s of F, bonded to Si of the surface; counted from free ClF3's F bonded to Cl (the mean of 3 such atoms, at 693.16 eV in r²SCAN, which lie from 692.35 to 694.77); its sort is unchecked against measurements", "r²SCAN": -1.33, "HSE06": -1.36, "PBEsol": -1.43}, {"member": "α-cristobalite SiO₂(101) with 4.9 single silanols per nm²", "note": "1s of F, bonded to Si of the surface; counted from free ClF3's F bonded to Cl (the mean of 3 such atoms, at 693.16 eV in r²SCAN, which lie from 692.35 to 694.77); its sort is unchecked against measurements", "r²SCAN": -0.63, "HSE06": -0.61, "PBEsol": -0.75}, {"member": "α-cristobalite SiO₂(101) with 2.4 OSiMe₃ and 2.4 OH per nm²", "note": "1s of F, bonded to Si of the surface; counted from free ClF3's F bonded to Cl (the mean of 3 such atoms, at 693.16 eV in r²SCAN, which lie from 692.35 to 694.77); its sort is unchecked against measurements", "r²SCAN": -2.17, "HSE06": -2.22, "PBEsol": -2.27}], "agreement": {"margin": 0.1, "all methods": {"on_each_member's_sign": {"agree": 3, "disagree": 0}, "on_each_pair's_order": {"agree": 3, "disagree": 0}}, "HSE06 against r²SCAN": {"on_each_member's_sign": {"agree": 3, "disagree": 0}, "on_each_pair's_order": {"agree": 3, "disagree": 0}, "mean_difference": -0.02, "mean_absolute_difference_as_percent_of_the_mean_size": 2.4, "mean_absolute_difference_in_changes_between_members_as_percent_of_their_mean_size": 4.5}, "PBEsol against r²SCAN": {"on_each_member's_sign": {"agree": 3, "disagree": 0}, "on_each_pair's_order": {"agree": 3, "disagree": 0}, "mean_difference": -0.107, "mean_absolute_difference_as_percent_of_the_mean_size": 7.7, "mean_absolute_difference_in_changes_between_members_as_percent_of_their_mean_size": 1.3}}}, {"quantity": "shift from the substrate's own line, of a surface atom that the species has changed, in eV", "methods_and_checks": ["Plane-wave PAW DFT in VASP 6.6.1, as the difference of total energies with and without a core hole, corrected on a surface for the hole's periodic images. Each functional takes the same structure, which r²SCAN+rVV10 in our DFT code relaxed, mostly from a learned potential's proposal. Each element's binding energies are tied to one measured line, so the functionals' agreement on their size shows little, and it's their changes between members that test them. The runs have a frozen core, and on our test molecules r²SCAN's 2p shifts of Al, Si, P and S were on average 6 to 7% larger than all-electron PySCF's, by up to 0.6 eV, and some metals' were off by as large a share or more. A small shift whose initial- and final-state parts nearly cancel can be off by a larger one. A member with unlike atoms of an element gives the sort that its note names. Unless the quantity names an element, that atom can be of another element from one member to the next, as the one that binds comes first. Outside metals each face has its own zero, its vacuum level, so a change of binding energy between faces includes that of their potentials, and spectra wouldn't show it as it stands. Members can differ in their site and coverage, and their own records have the known errors."], "members": [{"member": "α-cristobalite SiO₂(101) with 4.9 Si–CH₃ per nm²", "note": "2p3/2 of surface Si bonded to 3 O, and to F of the species; its sort is unchecked against measurements", "r²SCAN": 0.78, "HSE06": 0.81, "PBEsol": 0.76}, {"member": "α-cristobalite SiO₂(101) with 4.9 single silanols per nm²", "note": "2p3/2 of surface Si bonded to 3 O, and to F of the species; its sort is unchecked against measurements", "r²SCAN": 0.46, "HSE06": 0.48, "PBEsol": 0.43}, {"member": "α-cristobalite SiO₂(101) with 2.4 OSiMe₃ and 2.4 OH per nm²", "note": "2p3/2 of surface Si bonded to O and 2 C, and to F of the species; its sort is unchecked against measurements", "r²SCAN": -0.98, "HSE06": -0.98, "PBEsol": -0.87}], "agreement": {"margin": 0.1, "all methods": {"on_each_member's_sign": {"agree": 3, "disagree": 0}, "on_each_pair's_order": {"agree": 3, "disagree": 0}}, "HSE06 against r²SCAN": {"on_each_member's_sign": {"agree": 3, "disagree": 0}, "on_each_pair's_order": {"agree": 3, "disagree": 0}, "mean_difference": 0.0167, "mean_absolute_difference_as_percent_of_the_mean_size": 2.3, "mean_absolute_difference_in_changes_between_members_as_percent_of_their_mean_size": 1.7}, "PBEsol against r²SCAN": {"on_each_member's_sign": {"agree": 3, "disagree": 0}, "on_each_pair's_order": {"agree": 3, "disagree": 0}, "mean_difference": 0.02, "mean_absolute_difference_as_percent_of_the_mean_size": 7.2, "mean_absolute_difference_in_changes_between_members_as_percent_of_their_mean_size": 8.0}}}, {"quantity": "Cl 2p3/2 binding energy from the clean face's vacuum level, in eV", "methods_and_checks": ["Plane-wave PAW DFT in VASP 6.6.1, as the difference of total energies with and without a core hole, corrected on a surface for the hole's periodic images. Each functional takes the same structure, which r²SCAN+rVV10 in our DFT code relaxed, mostly from a learned potential's proposal. Each element's binding energies are tied to one measured line, so the functionals' agreement on their size shows little, and it's their changes between members that test them. The runs have a frozen core, and on our test molecules r²SCAN's 2p shifts of Al, Si, P and S were on average 6 to 7% larger than all-electron PySCF's, by up to 0.6 eV, and some metals' were off by as large a share or more. A small shift whose initial- and final-state parts nearly cancel can be off by a larger one. A member with unlike atoms of an element gives the sort that its note names. Unless the quantity names an element, that atom can be of another element from one member to the next, as the one that binds comes first. Outside metals each face has its own zero, its vacuum level, so a change of binding energy between faces includes that of their potentials, and spectra wouldn't show it as it stands. Members can differ in their site and coverage, and their own records have the known errors."], "members": [{"member": "α-cristobalite SiO₂(101) with 4.9 single silanols per nm²", "note": "2p3/2 of Cl in ClF2, bonded to 2 F, and to O of the surface; its own record has a doubt; its sort is unchecked against measurements. Its energy was slow to settle, probably as electrons drifted into a level that the hole pulls down, so every functional's value may include some or all of that transfer. Its values, but for PBEsol's, are from a second start, which stops sooner, with less transfer of electrons, and where a transfer is real the first may be the better.", "HSE06": 210.82, "PBEsol": 210.21}, {"member": "α-cristobalite SiO₂(101) with 2.4 OSiMe₃ and 2.4 OH per nm²", "note": "2p3/2 of Cl, bonded to C of the surface; its sort is unchecked against measurements", "r²SCAN": 204.85, "HSE06": 204.84, "PBEsol": 204.88}]}, {"quantity": "shift from free ClF3's Cl bonded to 3 F, in eV", "methods_and_checks": ["Plane-wave PAW DFT in VASP 6.6.1, as the difference of total energies with and without a core hole, corrected on a surface for the hole's periodic images. Each functional takes the same structure, which r²SCAN+rVV10 in our DFT code relaxed, mostly from a learned potential's proposal. Each element's binding energies are tied to one measured line, so the functionals' agreement on their size shows little, and it's their changes between members that test them. The runs have a frozen core, and on our test molecules r²SCAN's 2p shifts of Al, Si, P and S were on average 6 to 7% larger than all-electron PySCF's, by up to 0.6 eV, and some metals' were off by as large a share or more. A small shift whose initial- and final-state parts nearly cancel can be off by a larger one. A member with unlike atoms of an element gives the sort that its note names. Unless the quantity names an element, that atom can be of another element from one member to the next, as the one that binds comes first. Outside metals each face has its own zero, its vacuum level, so a change of binding energy between faces includes that of their potentials, and spectra wouldn't show it as it stands. Members can differ in their site and coverage, and their own records have the known errors."], "members": [{"member": "α-cristobalite SiO₂(101) with 4.9 single silanols per nm²", "note": "2p3/2 of Cl in ClF2, bonded to 2 F, and to O of the surface; counted from free ClF3's Cl bonded to 3 F; its own record has a doubt; its sort is unchecked against measurements. Its energy was slow to settle, probably as electrons drifted into a level that the hole pulls down, so every functional's value may include some or all of that transfer. Its values, but for PBEsol's, are from a second start, which stops sooner, with less transfer of electrons, and where a transfer is real the first may be the better.", "HSE06": -2.3, "PBEsol": -2.36}, {"member": "α-cristobalite SiO₂(101) with 2.4 OSiMe₃ and 2.4 OH per nm²", "note": "2p3/2 of Cl, bonded to C of the surface; counted from free ClF3's Cl bonded to 3 F; its sort is unchecked against measurements", "r²SCAN": -7.93, "HSE06": -8.28, "PBEsol": -7.7}]}]}